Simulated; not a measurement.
{"material": "HfSi on CdS(0001)", "family": "semiconductors under one contact", "design": {"semiconductor": "CdS", "face": "(0001)", "contact": "HfSi"}, "name": "HfSi on CdS(0001)", "semiconductor": "CdS", "semiconductor_face": "(0001)", "contact": "HfSi", "contact_structure": "FeB type", "contact_space_group": "Pnma", "spin": "none, so any magnetic order is left out", "terminating_element": null, "segregated_element": null, "method": "Periodic cells of alternating semiconductor and contact, each with two interfaces and its own orientation of the contact, which takes the strain. The learned potential PET-MAD chose each cell's endings and arrangement. Our DFT code then relaxed all but the semiconductor's middle in r²SCAN (PAW, 480 eV). A barrier joins r²SCAN's Fermi level to the bulk's HSE06 band edges through the electrostatic potential in that middle, with spin–orbit coupling in the valence edge. It is the named face's, and the interface energy is the mean of that face's and the opposite one's. The interface energy is against the bulk semiconductor and the strained contact, whose strain energy is the learned potential's, at the chemical potentials given, which are in the middle of any range that is left free, and against the pure element for any added atoms. That with no reservoir has each cell at the potentials that favour it least, of those that the two crystals allow. A relaxation has settled once its forces are under 0.12 eV/Å and the next step promises under 0.03 eV, or once they are under 0.35 eV/Å and two steps have gained under 0.03 eV.", "check_against_measurements": {"summary": "The calculated electron barriers were compared with 84 published values, for cleanly laid metals and a few silicides on 16 semiconductors, and their difference between two semiconductors under one contact was 0.42 eV off (root mean square), or 0.38 eV without two partly finished cases. Diamond, SiC, GaN and ZnO were then set aside, as their barriers had been 0.6 to 1.2 eV off in separate checks of changing the contact, and on the other eleven it was 0.30 eV off, against 0.58 eV for predicting none, with barriers that were 0.16 eV too low on average, and nearly 0.4 eV on ZnS, ZnTe and CdTe. The difference between two contacts on one III–V crystal was worse than predicting none, and so was that between two nitrides or other such compounds on Si or Ge. On Ge, counting a later comparison, six of the seven contacts that were calculated under 0.35 eV measure 0.49 to 0.60. The ordered alloys, InAs, GaSb, AlSb, AlP, BP, BAs, BeTe, CdSe, the polar faces of CdS, compound contacts on any of these but Si and Ge, hole barriers, interface energies and the effect of changing the face are unchecked.", "properties": {"electron barrier": {"bar": "missed, with an error in a change of 0.42 eV, against a bar of 0.40 and 1.50 for predicting no change, once two partly finished cases are counted", "least_change_taken_as_resolved": "0.45 eV"}}, "failed": {"a barrier's change between two contacts on one III–V crystal": "an error in a change of 0.22 eV, against a bar of 0.40 and 0.17 for predicting no change", "a barrier's change between two nitrides or other such compounds on Si or Ge": "an error in a change of 0.36 eV, against a bar of 0.40 and 0.26 for predicting no change"}}, "notes": ["on this polar face the barrier is rough, as the potential's slope in the semiconductor's middle is followed in a straight line to the face", "every interface is clean and at 0 K; the search lets the outer 3 to 4 Å of each crystal mix, which for a reactive metal can take up most or all of the contact, as that may be only 11 Å thick", "the search is short and can miss the lowest arrangement, and the barriers have no image lowering or band bending", "the k-mesh is shifted to leave out the zone's centre, so states at a band's very edge aren't sampled; a negative barrier means that the Fermi level lies in the band, and its size is rough", "VASP supplied the band edges' small steps from the k-mesh to the true extrema, and the spin–orbit shift", "the search could add or remove outer atoms, so the element that meets the contact needn't be the one that usually ends this face"], "caution": "Some of these results are doubtful; see the notes after them.", "electron_barrier_eV": 0.45, "hole_barrier_eV": 1.71, "hse06_band_gap_eV": 2.16, "interface_energy_J_per_m2": -0.31, "interface_energy_with_no_reservoir_J_per_m2": 1.2, "values_are": "means over the cells", "cells_without_a_result": 0, "barrier_standard_error_eV": 0.14, "barrier_standard_error_is": "from the 0.14 eV by which such a contact's cells usually scatter", "chemical_potentials_against_the_elements_eV": {"Cd": -0.81, "S": -0.81, "Hf": -0.86, "Si": -0.86}, "cells": [{"contact_face": "(100)", "contact_strains_percent": [-0.3, -4.3], "area_angstrom2": 75.3, "formula": "Cd33Hf32S42Si24", "electron_barrier_eV": 0.45, "hole_barrier_eV": 1.71, "interface_energy_J_per_m2": -0.31, "rough_electron_barrier_at_the_opposite_face_eV": 0.84, "k_mesh": [4, 4, 1], "largest_force_eV_per_angstrom": 0.067, "relaxation_settled": true, "thickest_mixed_layer_angstrom": 0.0, "contact_atoms": 56, "contact_atoms_over_3.6_angstrom_from_the_semiconductors": 30, "structure_from_the_learned_potential": {"lattice_angstrom": [[0.0, 7.223, 0.0], [-10.426, -3.612, 0.0], [-4.693, -0.004, 37.918]], "species": ["Si", "Si", "Si", "Si", "Si", "Si", "Si", "Si", "Hf", "Hf", "Hf", "Hf", "Hf", "Hf", "Hf", "Hf", "S", "S", "S", "S", "S", "Cd", "Cd", "Cd", "S", "S", "S", "S", "S", "Cd", "Cd", "Cd", "Cd", "Cd", "S", "S", "S", "S", "S", "Cd", "Cd", "Cd", "Cd", "Cd", "S", "S", "S", "S", "S", "Cd", "Cd", "Cd", "Cd", "Cd", "S", "S", "S", "S", "S", "Cd", "Cd", "Cd", "Cd", "Cd", "S", "S", "S", "S", "S", "Cd", "Cd", "Cd", "Cd", "Cd", "S", "S", "S", "S", "S", "Cd", "Cd", "Cd", "Cd", "Cd", "S", "S", "S", "S", "S", "S", "S", "Hf", "Hf", "Hf", "Hf", "Hf", "Hf", "Hf", "Hf", "Si", "Si", "Si", "Si", "Si", "Si", "Si", "Si", "Hf", "Hf", "Hf", "Hf", "Hf", "Hf", "Hf", "Hf", "Si", "Si", "Si", "Si", "Si", "Si", "Si", "Si", "Hf", "Hf", "Hf", "Hf", "Hf", "Hf", "Hf", "Hf"], "cartesian_positions_angstrom": [[-2.937, 4.125, -16.119], [-2.891, 0.506, -16.114], [-8.118, 4.129, -15.95], [-8.095, 0.517, -15.957], [-4.348, 2.295, -15.536], [-4.354, -1.276, -15.52], [-9.596, -1.271, -15.503], [-9.595, 2.311, -15.505], [-1.665, 2.347, -14.619], [-1.661, 5.893, -14.598], [-6.834, 2.312, -14.388], [-6.848, -1.286, -14.381], [-4.298, 4.106, -13.598], [-9.688, -3.086, -13.57], [-4.17, 0.519, -13.524], [-9.564, 0.538, -13.499], [-1.697, 0.516, -12.76], [-8.334, 2.457, -12.282], [-8.413, -1.369, -12.265], [-5.255, -1.306, -12.195], [-5.245, 2.307, -12.181], [-1.693, 3.944, -11.86], [-9.938, 1.284, -10.424], [-6.896, 4.317, -10.833], [-2.03, 3.623, -9.162], [-8.378, 0.014, -8.834], [-4.091, 0.048, -9.06], [0.034, 7.099, -9.02], [-6.208, 3.73, -8.606], [-4.032, 2.346, -8.106], [-10.449, -1.301, -8.079], [-2.141, 6.036, -8.085], [-6.084, -0.945, -8.002], [-8.317, 2.44, -7.956], [-10.426, -1.204, -5.5], [-6.256, -1.204, -5.5], [-8.341, 2.408, -5.5], [-2.085, 6.019, -5.5], [-4.17, 2.408, -5.5], [-8.341, 0.0, -4.666], [-4.17, 0.0, -4.666], [-6.256, 3.612, -4.666], [0.0, 0.0, -4.666], [-2.085, 3.612, -4.666], [-8.341, 0.0, -2.112], [-4.17, 0.0, -2.112], [-6.256, 3.612, -2.112], [0.0, 0.0, -2.112], [-2.085, 3.612, -2.112], [-10.426, -1.204, -1.277], [-6.256, -1.204, -1.277], [-8.341, 2.408, -1.277], [-2.085, 6.019, -1.277], [-4.17, 2.408, -1.277], [-10.426, -1.204, 1.277], [-6.256, -1.204, 1.277], [-8.341, 2.408, 1.277], [-2.085, 6.019, 1.277], [-4.17, 2.408, 1.277], [-8.341, 0.0, 2.112], [-4.17, 0.0, 2.112], [-6.256, 3.612, 2.112], [0.0, 0.0, 2.112], [-2.085, 3.612, 2.112], [-8.341, 0.0, 4.666], [-4.17, 0.0, 4.666], [-6.256, 3.612, 4.666], [0.0, 0.0, 4.666], [-2.085, 3.612, 4.666], [-10.426, -1.204, 5.5], [-6.256, -1.204, 5.5], [-8.341, 2.408, 5.5], [-2.085, 6.019, 5.5], [-4.17, 2.408, 5.5], [-1.992, 5.99, 8.012], [-8.428, 2.401, 8.029], [-4.23, 2.493, 8.091], [0.025, 2.267, 8.086], [-6.162, -1.1, 8.089], [-2.029, 3.577, 8.695], [-8.362, -0.014, 8.711], [-4.031, 0.06, 8.841], [-6.354, 3.68, 8.802], [-10.439, 3.555, 9.217], [-7.808, 4.167, 10.911], [-2.458, 0.543, 10.892], [-1.736, 3.963, 11.293], [-8.544, 0.327, 11.33], [0.084, 6.309, 12.045], [-5.181, 2.294, 12.104], [-5.05, -1.325, 12.106], [-7.726, 2.368, 12.701], [-2.486, 5.978, 12.726], [-2.655, 2.223, 12.734], [-7.528, -1.386, 12.744], [0.102, 4.072, 13.442], [-5.111, 0.493, 13.951], [-5.106, 4.093, 13.956], [0.063, 0.589, 13.949], [-2.362, 4.113, 14.695], [-7.589, 0.528, 14.705], [-2.415, 0.495, 14.762], [-7.631, 4.099, 14.758], [-9.033, -1.222, 15.291], [-9.086, 2.267, 15.288], [-3.796, -1.32, 15.412], [-3.81, 2.311, 15.421], [-1.123, 2.333, 16.303], [-6.366, 2.306, 16.325], [-1.123, 5.915, 16.292], [-6.356, -1.296, 16.311], [-8.976, -3.098, 17.304], [-3.737, 0.5, 17.376], [-8.956, 0.517, 17.348], [-3.728, 4.116, 17.376], [-1.236, 0.509, 18.306], [-6.438, 0.504, 18.303], [-1.223, 4.124, 18.313], [-6.449, 4.12, 18.294], [-10.214, -1.303, 18.899], [-4.995, 2.314, 18.894], [-10.215, 2.326, 18.901], [-4.994, -1.303, 18.894], [-2.471, 2.316, 19.9], [-7.699, 2.313, 19.834], [-2.47, 5.928, 19.903], [-7.701, -1.298, 19.836], [-10.334, -3.1, 20.919], [-5.082, 0.509, 20.872], [-10.325, 0.507, 20.902], [-5.092, 4.123, 20.867]]}, "structure_relaxed_in_r2scan": {"lattice_angstrom": [[0.0, 7.223, 0.0], [-10.426, -3.612, 0.0], [-4.691, -0.018, 37.9]], "species": ["Si", "Si", "Si", "Si", "Si", "Si", "Si", "Si", "Hf", "Hf", "Hf", "Hf", "Hf", "Hf", "Hf", "Hf", "S", "S", "S", "S", "S", "Cd", "Cd", "Cd", "S", "S", "S", "S", "S", "Cd", "Cd", "Cd", "Cd", "Cd", "S", "S", "S", "S", "S", "Cd", "Cd", "Cd", "Cd", "Cd", "S", "S", "S", "S", "S", "Cd", "Cd", "Cd", "Cd", "Cd", "S", "S", "S", "S", "S", "Cd", "Cd", "Cd", "Cd", "Cd", "S", "S", "S", "S", "S", "Cd", "Cd", "Cd", "Cd", "Cd", "S", "S", "S", "S", "S", "Cd", "Cd", "Cd", "Cd", "Cd", "S", "S", "S", "S", "S", "S", "S", "Hf", "Hf", "Hf", "Hf", "Hf", "Hf", "Hf", "Hf", "Si", "Si", "Si", "Si", "Si", "Si", "Si", "Si", "Hf", "Hf", "Hf", "Hf", "Hf", "Hf", "Hf", "Hf", "Si", "Si", "Si", "Si", "Si", "Si", "Si", "Si", "Hf", "Hf", "Hf", "Hf", "Hf", "Hf", "Hf", "Hf"], "cartesian_positions_angstrom": [[-2.942, 4.134, -16.138], [-2.874, 0.512, -16.136], [-8.102, 4.143, -15.968], [-8.08, 0.527, -15.962], [-4.346, 2.3, -15.535], [-4.354, -1.251, -15.515], [-9.596, -1.257, -15.514], [-9.597, 2.327, -15.509], [-1.679, 2.366, -14.649], [-1.672, 5.887, -14.623], [-6.86, 2.326, -14.399], [-6.873, -1.27, -14.371], [-4.319, 4.119, -13.628], [-9.671, -3.05, -13.583], [-4.11, 0.534, -13.514], [-9.547, 0.546, -13.521], [-1.656, 0.505, -12.784], [-8.345, 2.489, -12.295], [-8.424, -1.334, -12.251], [-5.271, -1.308, -12.211], [-5.262, 2.308, -12.208], [-1.667, 3.919, -11.883], [-9.877, 1.163, -10.487], [-6.888, 4.284, -10.849], [-2.05, 3.606, -9.164], [-8.366, 0.013, -8.77], [-4.082, 0.043, -9.052], [0.038, 7.1, -9.054], [-6.224, 3.722, -8.595], [-4.044, 2.348, -8.112], [-10.46, -1.322, -8.09], [-2.113, 6.024, -8.102], [-6.08, -0.964, -8.014], [-8.35, 2.459, -7.965], [-10.426, -1.204, -5.5], [-6.256, -1.204, -5.5], [-8.341, 2.408, -5.5], [-2.085, 6.019, -5.5], [-4.17, 2.408, -5.5], [-8.341, 0.0, -4.666], [-4.17, 0.0, -4.666], [-6.256, 3.612, -4.666], [0.0, 0.0, -4.666], [-2.085, 3.612, -4.666], [-8.341, 0.0, -2.112], [-4.17, 0.0, -2.112], [-6.256, 3.612, -2.112], [0.0, 0.0, -2.112], [-2.085, 3.612, -2.112], [-10.426, -1.204, -1.277], [-6.256, -1.204, -1.277], [-8.341, 2.408, -1.277], [-2.085, 6.019, -1.277], [-4.17, 2.408, -1.277], [-10.426, -1.204, 1.277], [-6.256, -1.204, 1.277], [-8.341, 2.408, 1.277], [-2.085, 6.019, 1.277], [-4.17, 2.408, 1.277], [-8.341, 0.0, 2.112], [-4.17, 0.0, 2.112], [-6.256, 3.612, 2.112], [0.0, 0.0, 2.112], [-2.085, 3.612, 2.112], [-8.341, 0.0, 4.666], [-4.17, 0.0, 4.666], [-6.256, 3.612, 4.666], [0.0, 0.0, 4.666], [-2.085, 3.612, 4.666], [-10.426, -1.204, 5.5], [-6.256, -1.204, 5.5], [-8.341, 2.408, 5.5], [-2.085, 6.019, 5.5], [-4.17, 2.408, 5.5], [-1.992, 5.98, 8.006], [-8.439, 2.399, 8.021], [-4.235, 2.493, 8.081], [0.023, 2.274, 8.075], [-6.162, -1.104, 8.077], [-2.034, 3.574, 8.735], [-8.358, -0.015, 8.73], [-4.039, 0.052, 8.86], [-6.353, 3.67, 8.824], [-10.448, 3.574, 9.241], [-7.819, 4.164, 10.881], [-2.452, 0.542, 10.848], [-1.702, 3.944, 11.319], [-8.543, 0.327, 11.334], [0.076, 6.322, 12.06], [-5.172, 2.285, 12.147], [-5.044, -1.334, 12.141], [-7.734, 2.381, 12.69], [-2.484, 6.01, 12.706], [-2.652, 2.195, 12.732], [-7.519, -1.399, 12.729], [0.138, 4.079, 13.441], [-5.104, 0.491, 13.981], [-5.087, 4.094, 13.992], [0.069, 0.564, 13.987], [-2.366, 4.119, 14.706], [-7.581, 0.523, 14.702], [-2.417, 0.493, 14.759], [-7.629, 4.095, 14.754], [-9.055, -1.222, 15.299], [-9.102, 2.269, 15.312], [-3.814, -1.311, 15.451], [-3.816, 2.306, 15.455], [-1.146, 2.313, 16.323], [-6.368, 2.306, 16.346], [-1.131, 5.928, 16.32], [-6.37, -1.302, 16.33], [-8.987, -3.089, 17.308], [-3.755, 0.502, 17.396], [-8.98, 0.516, 17.356], [-3.737, 4.119, 17.393], [-1.259, 0.509, 18.31], [-6.458, 0.502, 18.291], [-1.232, 4.125, 18.3], [-6.461, 4.118, 18.287], [-10.212, -1.302, 18.896], [-4.994, 2.315, 18.903], [-10.208, 2.333, 18.897], [-4.992, -1.3, 18.906], [-2.462, 2.322, 19.878], [-7.701, 2.309, 19.823], [-2.462, 5.922, 19.882], [-7.704, -1.303, 19.822], [-10.321, -3.091, 20.899], [-5.073, 0.514, 20.859], [-10.312, 0.515, 20.872], [-5.091, 4.125, 20.855]]}}], "notes_on_the_results": {"notes": ["in cell 1 the two interfaces together are rich in the semiconductor's anions, as the search could choose among a face's endings and add atoms; a real contact with fewer to draw on could have another barrier", "a negative interface energy may mean that the two crystals gain by reacting, or may come from where a free chemical potential was put in its range. The barrier is that of the arrangements found, and another search could give a different one", "the search could add or remove atoms at the chemical potentials given, as if from a reservoir, and the interface energy includes what that gained; had the two crystals been their only source, with pure elements left over, the same cells would give 1.20 J/m², or less if those elements reacted in turn", "the calculated gap is 0.2 to 0.4 eV narrower than the measured one"]}, "run_times": ["structure search with the learned potential PET-MAD, 2 runs (112 to 131 atoms): 607 to 889 s each on 16 vCPUs (AMD EPYC).", "r²SCAN relaxation in our DFT code (131 atoms): 194 s on 16 vCPUs (AMD EPYC).", "r²SCAN single point in our DFT code (131 atoms): 975 s on 16 vCPUs (AMD EPYC)."]}